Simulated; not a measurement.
{"formula": "Ca10(PO4)6Se", "space_group": "P-3", "property": "band gap under pressure", "method": {"name": "r²SCAN, from cells of slightly less and more volume with the shape and atoms relaxed, at 0 K", "program": "dft", "known_error": "In our tests of r²SCAN on nine mostly stiff crystals without moments, the gap's dE/d ln V was on average 1.0 eV from the measured one and its dE/dP 7 meV per GPa, though a soft crystal's error per GPa can be many times that."}, "notes": ["The remaining notes are on the crystal's structure and ground state.", "The gap in r²SCAN is typically 20 to 30% too narrow, by our tests."], "caution": "Some of these results are doubtful; see the notes after them.", "structure": {"cell": {"a": 9.497, "c": 6.827}, "sites": [["Ca", "2d", "1/3", "2/3", 0.0124], ["Ca", "2d", "1/3", "2/3", 0.5204], ["Ca", "6g", 0.0128, 0.2626, 0.7496], ["P", "6g", 0.029, 0.4002, 0.2511], ["O", "6g", 0.0704, 0.3069, 0.4043], ["O", "6g", 0.0993, 0.3902, 0.0525], ["O", "6g", 0.1159, 0.5838, 0.302], ["O", "6g", 0.1569, 0.6734, 0.7551], ["Se", "1a", 0, 0, 0]], "relaxed_in": "r²SCAN", "starting_structure": "a measured one from the Crystallography Open Database"}, "values": {"gap_slope_with_pressure_meV_per_GPa": null, "gap_slope_with_log_volume_eV": null, "least_direct_gap_slope_with_log_volume_eV": null, "hydrostatic_bulk_modulus_GPa": 87.5}, "ground_state": {"method": "r²SCAN", "program": "dft", "energy_above_hull_meV_per_atom": 0, "band_gap_eV": 4.19, "magnetic_order": "none"}, "notes_on_the_results": {"notes": ["With 2% less and more volume (steps of 0.02 in ln V), and the shape and atoms relaxed, the pressure changes by +1.86 and −1.64 GPa, which is a bulk modulus of 87.5 GPa. Each 1% of volume changes a by 0.40% and c by 0.19%.", "The r²SCAN gap changes by +54 meV when squeezed and by −66 meV when stretched. Those make no single slope. The squeezed side alone gives a dE/d ln V of −2.69 eV and the stretched side −3.29, and neither counts as a result.", "The least direct gap changes by +54 meV when squeezed and by −66 meV when stretched. Those make no single slope. The squeezed side alone gives a dE/d ln V of −2.69 eV and the stretched side −3.29, and neither counts as a result."]}, "run_times": {"this_property": ["r²SCAN relaxation in a fixed cell, 7 runs (41 atoms, 96 k-points): from 22 s (2 steps) to 50 s (6 steps) on 16 vCPUs (AMD EPYC), summing to 4.4 min.", "r²SCAN single point with band energies, 3 runs (41 atoms, 24 k-points, bands at 26 k-points): 17 to 19 s each on 16 vCPUs (AMD EPYC), summing to 54 s.", "Together these used 84 vCPU-minutes."]}}